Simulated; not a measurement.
{"series": "Core levels of the products of the adsorption of EtOH on the bare nonpolar faces of hexagonal semiconductors", "what_changes": "the compound", "about": "These values are gathered from the members' own records, and the series may have further members that aren't given here. A pair of members is compared in the methods that have both. The methods disagree on it if two put it in opposite orders, each by more than any stated margin, and it's otherwise too close to tell if one is within that margin. Signs are counted likewise. A percentage is null where the mean size is within the margin. Agreement between methods doesn't show that they're right.", "quantities": [{"quantity": "O 1s binding energy from the clean face's vacuum level, in eV", "methods_and_checks": ["Plane-wave PAW DFT in VASP 6.6.1, as the difference of total energies with and without a core hole, corrected on a surface for the hole's periodic images. Each functional takes the same structure, which r²SCAN+rVV10 in our DFT code relaxed, mostly from a learned potential's proposal. Each element's binding energies are tied to one measured line, so the functionals' agreement on their size shows little, and it's their changes between members that test them. The runs have a frozen core, and on our test molecules r²SCAN's 2p shifts of Al, Si, P and S were on average 6 to 7% larger than all-electron PySCF's, by up to 0.6 eV, and some metals' were off by as large a share or more. A small shift whose initial- and final-state parts nearly cancel can be off by a larger one. A member with unlike atoms of an element gives the sort that its note names. Unless the quantity names an element, that atom can be of another element from one member to the next, as the one that binds comes first. Outside metals each face has its own zero, its vacuum level, so a change of binding energy between faces includes that of their potentials, and spectra wouldn't show it as it stands. Members can differ in their site and coverage, and their own records have the known errors."], "members": [{"member": "bare 4H-SiC(11-20)", "note": "1s of O in C2H5O, bonded to C, and to Si of the surface", "r²SCAN": 536.5, "HSE06": 536.43, "PBEsol": 536.63}, {"member": "bare AlN(10-10)", "note": "1s of O in C2H5O, bonded to C, and to Al of the surface; its sort is unchecked against measurements", "r²SCAN": 535.57, "HSE06": 535.48, "PBEsol": 535.71}, {"member": "bare GaN(10-10)", "note": "1s of O in C2H5O, bonded to C, and to Ga of the surface; its sort is unchecked against measurements", "r²SCAN": 535.38, "HSE06": 535.29, "PBEsol": 535.54}], "agreement": {"margin": 0.1, "all methods": {"on_each_member's_sign": {"agree": 3, "disagree": 0}, "on_each_pair's_order": {"agree": 3, "disagree": 0}}, "HSE06 against r²SCAN": {"on_each_member's_sign": {"agree": 3, "disagree": 0}, "on_each_pair's_order": {"agree": 3, "disagree": 0}, "mean_difference": -0.0833, "mean_absolute_difference_as_percent_of_the_mean_size": 0.0, "mean_absolute_difference_in_changes_between_members_as_percent_of_their_mean_size": 1.8}, "PBEsol against r²SCAN": {"on_each_member's_sign": {"agree": 3, "disagree": 0}, "on_each_pair's_order": {"agree": 3, "disagree": 0}, "mean_difference": 0.143, "mean_absolute_difference_as_percent_of_the_mean_size": 0.0, "mean_absolute_difference_in_changes_between_members_as_percent_of_their_mean_size": 2.7}}}, {"quantity": "shift from free EtOH's O bonded to H and C, in eV", "methods_and_checks": ["Plane-wave PAW DFT in VASP 6.6.1, as the difference of total energies with and without a core hole, corrected on a surface for the hole's periodic images. Each functional takes the same structure, which r²SCAN+rVV10 in our DFT code relaxed, mostly from a learned potential's proposal. Each element's binding energies are tied to one measured line, so the functionals' agreement on their size shows little, and it's their changes between members that test them. The runs have a frozen core, and on our test molecules r²SCAN's 2p shifts of Al, Si, P and S were on average 6 to 7% larger than all-electron PySCF's, by up to 0.6 eV, and some metals' were off by as large a share or more. A small shift whose initial- and final-state parts nearly cancel can be off by a larger one. A member with unlike atoms of an element gives the sort that its note names. Unless the quantity names an element, that atom can be of another element from one member to the next, as the one that binds comes first. Outside metals each face has its own zero, its vacuum level, so a change of binding energy between faces includes that of their potentials, and spectra wouldn't show it as it stands. Members can differ in their site and coverage, and their own records have the known errors."], "members": [{"member": "bare 4H-SiC(11-20)", "note": "1s of O in C2H5O, bonded to C, and to Si of the surface; counted from free EtOH's O bonded to H and C", "r²SCAN": -2.26, "HSE06": -2.33, "PBEsol": -2.2}, {"member": "bare AlN(10-10)", "note": "1s of O in C2H5O, bonded to C, and to Al of the surface; counted from free EtOH's O bonded to H and C; its sort is unchecked against measurements", "r²SCAN": -3.19, "HSE06": -3.28, "PBEsol": -3.13}, {"member": "bare GaN(10-10)", "note": "1s of O in C2H5O, bonded to C, and to Ga of the surface; counted from free EtOH's O bonded to H and C; its sort is unchecked against measurements", "r²SCAN": -3.39, "HSE06": -3.47, "PBEsol": -3.29}], "agreement": {"margin": 0.1, "all methods": {"on_each_member's_sign": {"agree": 3, "disagree": 0}, "on_each_pair's_order": {"agree": 3, "disagree": 0}}, "HSE06 against r²SCAN": {"on_each_member's_sign": {"agree": 3, "disagree": 0}, "on_each_pair's_order": {"agree": 3, "disagree": 0}, "mean_difference": -0.08, "mean_absolute_difference_as_percent_of_the_mean_size": 2.7, "mean_absolute_difference_in_changes_between_members_as_percent_of_their_mean_size": 1.8}, "PBEsol against r²SCAN": {"on_each_member's_sign": {"agree": 3, "disagree": 0}, "on_each_pair's_order": {"agree": 3, "disagree": 0}, "mean_difference": 0.0733, "mean_absolute_difference_as_percent_of_the_mean_size": 2.5, "mean_absolute_difference_in_changes_between_members_as_percent_of_their_mean_size": 3.5}}}, {"quantity": "C 1s binding energy from the clean face's vacuum level, in eV", "methods_and_checks": ["Plane-wave PAW DFT in VASP 6.6.1, as the difference of total energies with and without a core hole, corrected on a surface for the hole's periodic images. Each functional takes the same structure, which r²SCAN+rVV10 in our DFT code relaxed, mostly from a learned potential's proposal. Each element's binding energies are tied to one measured line, so the functionals' agreement on their size shows little, and it's their changes between members that test them. The runs have a frozen core, and on our test molecules r²SCAN's 2p shifts of Al, Si, P and S were on average 6 to 7% larger than all-electron PySCF's, by up to 0.6 eV, and some metals' were off by as large a share or more. A small shift whose initial- and final-state parts nearly cancel can be off by a larger one. A member with unlike atoms of an element gives the sort that its note names. Unless the quantity names an element, that atom can be of another element from one member to the next, as the one that binds comes first. Outside metals each face has its own zero, its vacuum level, so a change of binding energy between faces includes that of their potentials, and spectra wouldn't show it as it stands. Members can differ in their site and coverage, and their own records have the known errors."], "members": [{"member": "bare 4H-SiC(11-20)", "note": "1s of C in C2H5O, bonded to 2 H, O and C", "r²SCAN": 291.11, "HSE06": 291.13, "PBEsol": 291.1}, {"member": "bare AlN(10-10)", "note": "1s of C in C2H5O, bonded to 2 H, O and C; its sort is unchecked against measurements", "r²SCAN": 290.89, "HSE06": 290.88, "PBEsol": 290.88}, {"member": "bare GaN(10-10)", "note": "1s of C in C2H5O, bonded to 2 H, O and C; its sort is unchecked against measurements", "r²SCAN": 290.54, "HSE06": 290.53, "PBEsol": 290.55}], "agreement": {"margin": 0.1, "all methods": {"on_each_member's_sign": {"agree": 3, "disagree": 0}, "on_each_pair's_order": {"agree": 3, "disagree": 0}}, "HSE06 against r²SCAN": {"on_each_member's_sign": {"agree": 3, "disagree": 0}, "on_each_pair's_order": {"agree": 3, "disagree": 0}, "mean_difference": 0.0, "mean_absolute_difference_as_percent_of_the_mean_size": 0.0, "mean_absolute_difference_in_changes_between_members_as_percent_of_their_mean_size": 5.3}, "PBEsol against r²SCAN": {"on_each_member's_sign": {"agree": 3, "disagree": 0}, "on_each_pair's_order": {"agree": 3, "disagree": 0}, "mean_difference": -0.00333, "mean_absolute_difference_as_percent_of_the_mean_size": 0.0, "mean_absolute_difference_in_changes_between_members_as_percent_of_their_mean_size": 3.5}}}, {"quantity": "shift from free EtOH's C bonded to 2 H, O and C, in eV", "methods_and_checks": ["Plane-wave PAW DFT in VASP 6.6.1, as the difference of total energies with and without a core hole, corrected on a surface for the hole's periodic images. Each functional takes the same structure, which r²SCAN+rVV10 in our DFT code relaxed, mostly from a learned potential's proposal. Each element's binding energies are tied to one measured line, so the functionals' agreement on their size shows little, and it's their changes between members that test them. The runs have a frozen core, and on our test molecules r²SCAN's 2p shifts of Al, Si, P and S were on average 6 to 7% larger than all-electron PySCF's, by up to 0.6 eV, and some metals' were off by as large a share or more. A small shift whose initial- and final-state parts nearly cancel can be off by a larger one. A member with unlike atoms of an element gives the sort that its note names. Unless the quantity names an element, that atom can be of another element from one member to the next, as the one that binds comes first. Outside metals each face has its own zero, its vacuum level, so a change of binding energy between faces includes that of their potentials, and spectra wouldn't show it as it stands. Members can differ in their site and coverage, and their own records have the known errors."], "members": [{"member": "bare 4H-SiC(11-20)", "note": "1s of C in C2H5O, bonded to 2 H, O and C; counted from free EtOH's C bonded to 2 H, O and C", "r²SCAN": -1.23, "HSE06": -1.25, "PBEsol": -1.26}, {"member": "bare AlN(10-10)", "note": "1s of C in C2H5O, bonded to 2 H, O and C; counted from free EtOH's C bonded to 2 H, O and C; its sort is unchecked against measurements", "r²SCAN": -1.45, "HSE06": -1.5, "PBEsol": -1.47}, {"member": "bare GaN(10-10)", "note": "1s of C in C2H5O, bonded to 2 H, O and C; counted from free EtOH's C bonded to 2 H, O and C; its sort is unchecked against measurements", "r²SCAN": -1.8, "HSE06": -1.85, "PBEsol": -1.8}], "agreement": {"margin": 0.1, "all methods": {"on_each_member's_sign": {"agree": 3, "disagree": 0}, "on_each_pair's_order": {"agree": 3, "disagree": 0}}, "HSE06 against r²SCAN": {"on_each_member's_sign": {"agree": 3, "disagree": 0}, "on_each_pair's_order": {"agree": 3, "disagree": 0}, "mean_difference": -0.04, "mean_absolute_difference_as_percent_of_the_mean_size": 2.7, "mean_absolute_difference_in_changes_between_members_as_percent_of_their_mean_size": 5.3}, "PBEsol against r²SCAN": {"on_each_member's_sign": {"agree": 3, "disagree": 0}, "on_each_pair's_order": {"agree": 3, "disagree": 0}, "mean_difference": -0.0167, "mean_absolute_difference_as_percent_of_the_mean_size": 1.1, "mean_absolute_difference_in_changes_between_members_as_percent_of_their_mean_size": 5.3}}}, {"quantity": "shift from free EtOH's C bonded to 3 H and C, in eV", "methods_and_checks": ["Plane-wave PAW DFT in VASP 6.6.1, as the difference of total energies with and without a core hole, corrected on a surface for the hole's periodic images. Each functional takes the same structure, which r²SCAN+rVV10 in our DFT code relaxed, mostly from a learned potential's proposal. Each element's binding energies are tied to one measured line, so the functionals' agreement on their size shows little, and it's their changes between members that test them. The runs have a frozen core, and on our test molecules r²SCAN's 2p shifts of Al, Si, P and S were on average 6 to 7% larger than all-electron PySCF's, by up to 0.6 eV, and some metals' were off by as large a share or more. A small shift whose initial- and final-state parts nearly cancel can be off by a larger one. A member with unlike atoms of an element gives the sort that its note names. Unless the quantity names an element, that atom can be of another element from one member to the next, as the one that binds comes first. Outside metals each face has its own zero, its vacuum level, so a change of binding energy between faces includes that of their potentials, and spectra wouldn't show it as it stands. Members can differ in their site and coverage, and their own records have the known errors."], "members": [{"member": "bare 4H-SiC(11-20)", "note": "1s of C in C2H5O, bonded to 3 H and C; counted from free EtOH's C bonded to 3 H and C", "r²SCAN": -0.89, "HSE06": -0.9, "PBEsol": -0.91}, {"member": "bare AlN(10-10)", "note": "1s of C in C2H5O, bonded to 3 H and C; counted from free EtOH's C bonded to 3 H and C; its sort is unchecked against measurements", "r²SCAN": -0.98, "HSE06": -1.0, "PBEsol": -1.02}, {"member": "bare GaN(10-10)", "note": "1s of C in C2H5O, bonded to 3 H and C; counted from free EtOH's C bonded to 3 H and C; its sort is unchecked against measurements", "r²SCAN": -1.32, "HSE06": -1.32, "PBEsol": -1.35}], "agreement": {"margin": 0.1, "all methods": {"on_each_member's_sign": {"agree": 3, "disagree": 0}, "on_each_pair's_order": {"agree": 2, "disagree": 0, "too_close_to_tell": 1}}, "HSE06 against r²SCAN": {"on_each_member's_sign": {"agree": 3, "disagree": 0}, "on_each_pair's_order": {"agree": 2, "disagree": 0, "too_close_to_tell": 1}, "mean_difference": -0.01, "mean_absolute_difference_as_percent_of_the_mean_size": 0.9, "mean_absolute_difference_in_changes_between_members_as_percent_of_their_mean_size": 4.7}, "PBEsol against r²SCAN": {"on_each_member's_sign": {"agree": 3, "disagree": 0}, "on_each_pair's_order": {"agree": 2, "disagree": 0, "too_close_to_tell": 1}, "mean_difference": -0.03, "mean_absolute_difference_as_percent_of_the_mean_size": 2.8, "mean_absolute_difference_in_changes_between_members_as_percent_of_their_mean_size": 4.7}}}, {"quantity": "shift from the substrate's own line, of a surface atom that the species has changed, in eV", "methods_and_checks": ["Plane-wave PAW DFT in VASP 6.6.1, as the difference of total energies with and without a core hole, corrected on a surface for the hole's periodic images. Each functional takes the same structure, which r²SCAN+rVV10 in our DFT code relaxed, mostly from a learned potential's proposal. Each element's binding energies are tied to one measured line, so the functionals' agreement on their size shows little, and it's their changes between members that test them. The runs have a frozen core, and on our test molecules r²SCAN's 2p shifts of Al, Si, P and S were on average 6 to 7% larger than all-electron PySCF's, by up to 0.6 eV, and some metals' were off by as large a share or more. A small shift whose initial- and final-state parts nearly cancel can be off by a larger one. A member with unlike atoms of an element gives the sort that its note names. Unless the quantity names an element, that atom can be of another element from one member to the next, as the one that binds comes first. Outside metals each face has its own zero, its vacuum level, so a change of binding energy between faces includes that of their potentials, and spectra wouldn't show it as it stands. Members can differ in their site and coverage, and their own records have the known errors."], "members": [{"member": "bare 4H-SiC(11-20)", "note": "2p3/2 of surface Si bonded to 3 C, and to O of the species", "r²SCAN": -0.19, "HSE06": -0.21, "PBEsol": -0.21}, {"member": "bare AlN(10-10)", "note": "2p3/2 of surface Al bonded to 3 N, and to O of the species; its sort is unchecked against measurements", "r²SCAN": 0.37, "HSE06": 0.39, "PBEsol": 0.34}, {"member": "bare GaN(10-10)", "note": "2p3/2 of surface Ga bonded to 3 N, and to O of the species; its sort is unchecked against measurements", "r²SCAN": 0.18, "HSE06": 0.21, "PBEsol": 0.16}], "agreement": {"margin": 0.1, "all methods": {"on_each_member's_sign": {"agree": 3, "disagree": 0}, "on_each_pair's_order": {"agree": 3, "disagree": 0}}, "HSE06 against r²SCAN": {"on_each_member's_sign": {"agree": 3, "disagree": 0}, "on_each_pair's_order": {"agree": 3, "disagree": 0}, "mean_difference": 0.01, "mean_absolute_difference_as_percent_of_the_mean_size": 9.5, "mean_absolute_difference_in_changes_between_members_as_percent_of_their_mean_size": 8.9}, "PBEsol against r²SCAN": {"on_each_member's_sign": {"agree": 3, "disagree": 0}, "on_each_pair's_order": {"agree": 3, "disagree": 0}, "mean_difference": -0.0233, "mean_absolute_difference_as_percent_of_the_mean_size": 9.5, "mean_absolute_difference_in_changes_between_members_as_percent_of_their_mean_size": 1.8}}}]}